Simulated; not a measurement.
{"formula": "CoNiSi4", "space_group": "P4/mmm", "property": "surface energy and work function", "of": {"face": "(1 0 1)", "termination": "2 Si, with CoNi at 0.77 Å beneath it as cut"}, "method": {"name": "r²SCAN on a slab", "program": "dft", "known_error": "In our r²SCAN tests, work functions were 0.2 eV too low on average and up to 0.7 (37 faces of 16 crystals), and five elements' mean surface energies within 21% of measurement; compounds' are untested."}, "notes": ["The slab has no spin, so any moment that Co or Ni would take up at the face is left out.", "The surface stress is rough: in our test on one face of a metal, it went from 0.8 to 1.9 N/m with the mesh and the thickness.", "The cut breaks 20.3 Si–Si (2.62 to 2.67 Å), 8.1 Co–Si (2.30 Å) and 8.1 Ni–Si (2.32 Å) bonds per nm², for the two new faces together.", "The slab is bare and stoichiometric. A learned potential (PET-OMat) chose its cut and starting positions, from which r²SCAN relaxed it. A reconstruction may have been missed, and no other thickness was tried."], "structure": {"cell": {"a": 3.773, "c": 5.33}, "sites": [["Co", "1a", 0, 0, 0], ["Ni", "1d", 0.5, 0.5, 0.5], ["Si", "4i", 0, 0.5, 0.2458]], "relaxed_in": "r²SCAN", "starting_structure": "an ordered model of a disordered alloy, made by putting other elements into a structure from the Materials Project or the Crystallography Open Database and relaxing it with the learned potential PET-OMat", "slab": {"atoms": 30, "thickness_A": 15.4, "surface_cell": {"a": 3.77, "b": 6.53, "gamma": 90.0}}}, "values": {"surface_energy_J_per_m2": 1.48, "work_function_eV": 5.0, "tensile_surface_stress_averaged_over_directions_N_per_m": 0.5, "outer_atoms_move_out_from_slab_middle_A": {"Si": -0.12}}, "ground_state": {"method": "r²SCAN", "program": "dft", "energy_above_hull_meV_per_atom": 0, "magnetic_order": "none"}, "run_times": {"this_property": ["The learned potential PET-OMat, first guess at the structure, which DFT may not use (6 atoms): 8 s on 4 vCPUs (Intel Xeon).", "The learned potential PET-OMat, screening and relaxations of candidate slabs, 3 runs (at most 112 atoms): from 47 s (1 face) to 2.1 min (13 faces) on 16 vCPUs, summing to 4.0 min.", "r²SCAN relaxation in a fixed cell, 5 runs (cell with vacuum): from 22 s (36 atoms, 49 k-points, 5 steps) to 35 s (48 atoms, 40 k-points, 5 steps) on 16 vCPUs (AMD EPYC), summing to 2.2 min.", "r²SCAN single point, 7 runs: from 8 s (12 atoms, 1,573 k-points) to 69 s (48 atoms, 90 k-points, cell with vacuum) on 16 vCPUs (AMD EPYC), summing to 3.3 min.", "r²SCAN single point, 2 runs (6 atoms, 2,970 k-points): 30 to 53 s each on 4 vCPUs.", "Together these used 2.6 vCPU-hours.", "These runs were for 5 cuts of its faces together."]}}